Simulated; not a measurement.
{"formula": "Zr6CrSb2", "space_group": "P-62m", "property": "magnetic ground state among collinear orders", "method": {"name": "r²SCAN", "program": "dft", "known_error": "On metals of V to Ni other than oxides and halides in our tests, it told rightly whether a magnet has a net moment or is an antiferromagnet in 82 of 96, made strong magnets' net moments 14% too large on average, and gave moments to 13 of 22 that have no magnetic order. Its competing phases and elements may have used any of our builds. Put on one zero, their energies agreed within 0.13 meV per atom in nine of ten, but about one magnetic run in fifty ended in another state."}, "notes": ["The moments are spins alone, and a site's is that within a sphere whose radius is about 0.4 of its atom's shortest bond.", "A label such as Zr1 counts that element's sites, in the structure's order.", "The values with spin–orbit coupling rest on a further run, with no atom moved and the spins started along c. All the others leave it out.", "r²SCAN puts the magnetic metals Cr, Fe and Co too low in energy beside many of their compounds, so one that has been made can seem unstable, most of all where that element is among its competing phases.", "Plain r²SCAN's moments in the antiferromagnetic metals that we tested were about right where the measured ones are large, but 1 to 2 μB too high where those are about 2 μB or less. Plain r²SCAN also gives moments, small or large, to many metals that have no magnetic order."], "caution": "Some of these results are doubtful; see the notes after them.", "structure": {"cell": {"a": 7.783, "c": 3.766}, "sites": [["Zr", "3f", 0.4016, 0, 0], ["Zr", "3g", 0.7559, 0, 0.5], ["Cr", "1a", 0, 0, 0], ["Sb", "2d", "1/3", "2/3", 0.5]], "relaxed_in": "r²SCAN", "starting_structure": "a calculated one from the Alexandria database"}, "values": {"magnetic_order": "antiferromagnetic", "kind_of_order_is_decided_in_this_method": false, "net_moment_μB_per_formula_unit": 0.0, "site_moments_μB": {"Zr1": [0.06, -0.06, 0.02, -0.02], "Zr2": [0.04, -0.04], "Cr": [2.63, -2.63]}, "with_spin_orbit": {"sizes_of_spin_moments_μB": {"Cr": 2.63}}, "without_it_on_the_same_k_points": {"sizes_of_spin_moments_μB": {"Cr": 2.63}}, "list_of_orders": [{"order": "parallel spins", "energy_meV_per_magnetic_atom": 0}, {"order": "the ground state's order (spins opposed in none of the Cr–Cr pairs at 3.79 Å and 2/3 at 7.76 Å)", "energy_meV_per_magnetic_atom": 4.5}, {"order": "spins opposed in half of the Cr–Cr pairs at 3.79 Å and none at 7.76 Å", "energy_meV_per_magnetic_atom": 47}, {"order": "spins opposed in all of the Cr–Cr pairs at 3.79 Å and none at 7.76 Å", "energy_meV_per_magnetic_atom": 72}]}, "ground_state": {"method": "r²SCAN", "program": "dft", "energy_above_hull_meV_per_atom": 28}, "notes_on_the_results": {"notes": ["By their coarse meshes of k-points, the list's energies can be several meV off.", "The magnetic order is undecided, since the lowest states are too close to rank with confidence. One of them has a net moment of 2.8 μB per formula unit, and the values are for another. Spins are parallel out to 7.53 Å, and opposed in 2/3 of the Cr–Cr pairs at 7.78 Å and in 2/3 at 8.65 Å. The spins form alternating (100) layers, 6.7 Å apart.", "This is the lowest state found from six collinear starts. The list's distances and energies, per Cr, are from rougher runs with fewer k-points, on the structure relaxed from parallel spins. With the two compared states relaxed and with the full k-points, this state lies 0.6 meV per Cr below parallel spins. The list leaves out further states, from +87 up."]}}